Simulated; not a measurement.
{"formula": "CsLi2PuBr6", "space_group": "R3", "property": "refractive index and optical absorption", "method": {"name": "r²SCAN+rVV10 by independent particles, moved to HSE06's gap, without excitons, local fields, phonons or spin–orbit coupling", "program": "dft", "known_error": "We have no test on magnets, and in our tests on 54 other crystals with direct gaps over 1.2 eV, it missed the refractive index measured below the gap by 3% on average."}, "notes": ["Spin–orbit coupling, which is left out, splits a partly filled f shell, and may change the gap and this spectrum markedly.", "The onsets share the error of HSE06's gap. We have no test on such magnets, and in our tests on four magnetic dioxides of actinides HSE06 missed the measured gap by 0.3 eV on average.", "Coordinates of k are in the reciprocal axes of the conventional cell.", "The remaining notes are on the crystal's structure and ground state.", "A partly filled 5f shell has several states in r²SCAN, and a calculation can end in one that is up to 0.1 eV per atom above the lowest, with another gap and another ranking of the magnetic orders.", "r²SCAN puts the filled 5f levels of plutonium too high and the empty ones too low, so the real gap may be much wider than r²SCAN's, as it was by 1.5 to 2 eV in our tests of three dioxides.", "With spin–orbit coupling a gap in r²SCAN+rVV10 is usually too narrow, so it needn't be nearer the real one than the gap without.", "r²SCAN+rVV10 can choose the wrong magnetic order, or give one to a crystal that really has none."], "caution": "Some of these results are doubtful; see the notes after them.", "values": {"refractive_index_at_long_wavelengths": 1.76, "electronic_permittivity": 3.08, "refractive_index_at_589_nm": 1.78, "birefringence_at_long_wavelengths": 0.01, "birefringence_at_589_nm": 0.011, "abbe_number": 41, "onset_of_direct_absorption_at_1_per_μm_eV": 4.84, "onset_above_band_gap_eV": 1.49, "onset_of_direct_absorption_at_10_per_μm_eV": 5.94, "direct_absorption_at_589_nm_per_μm": 0, "efficiency_of_an_ideal_solar_cell_0.5_μm_thick_by_direct_absorption_percent": 0.4}, "structure": {"cell": {"a": 7.334, "c": 19.552}, "sites": [["Cs", "3a", 0, 0, 0], ["Li", "3a", 0, 0, 0.2305], ["Li", "3a", 0, 0, 0.7439], ["Pu", "3a", 0, 0, 0.5469], ["Br", "9b", 0.0245, 0.327, 0.8174], ["Br", "9b", 0.1312, 0.7948, 0.3134]], "relaxed_in": "r²SCAN+rVV10", "starting_structure": "a calculated one from the Alexandria database"}, "ground_state": {"method": "r²SCAN+rVV10", "program": "dft", "energy_above_hull_meV_per_atom": 61, "magnetic_order": "ferromagnetic", "kind_of_order_is_decided_in_this_method": false}, "notes_on_the_results": {"notes": ["Every transition is moved up by 2.34 eV, which makes the least direct gap 3.41 eV, as in HSE06. The band gap in HSE06 is 3.35 eV, and without phonons nothing is absorbed between the two.", "The transition across r²SCAN+rVV10's least direct gap, at the zone-boundary point k = (0, 0.5, 1), is forbidden or nearly so: its Kane energy 2|p|²/m is under 0.01 eV. No transition at that point up to 3.0 eV higher has a mean Kane energy of 1 eV.", "Direct absorption that is under 1 per μm, but can still matter in a thick piece, begins at the least direct gap of 3.41 eV.", "Some polarisation reaches 1 per μm at 3.81 eV, but from 3.85 to 4.33 eV none does, and only at 4.90 eV do they all. By axis, it is first reached at 4.84 eV across c and 4.83 eV along c. In between, the strongest absorption falls back to 0.00 per μm, at 4.63 eV.", "Up to 10 eV, the mean ε₂, smoothed by 0.1 eV, has peaks of 0.47 at 5.0 eV and 1.1 at 6.4 eV.", "The shift exceeds the gap that it corrects, so the strength of the absorption near the edge is uncertain. Where that absorption is strong, the index is uncertain too, even at long wavelengths. In a magnet one shift for all transitions is crude, and those within an ion's own shell, which colour many such crystals, are missing. Its magnetic order, with its orbitals, has less symmetry than the given structure, and so adds to any difference between polarisations. Domains, or warmth, would average that part out. With Pu, spin–orbit coupling could lower the edge by anything from almost nothing to about 1.2 eV, and no value from this spectrum is corrected for that. If p, d or f levels of Pu form a band edge, spin–orbit coupling mixes them, which can brighten a weak or forbidden transition, though not one that parity forbids, and can shrink the spread between polarisations. r²SCAN+rVV10 misplaces the f levels of Pu, so the transitions from or to them are unreliable.", "The order of its spins splits polarisations that the given structure makes alike, so the spread of the onsets is unsure, and the birefringence may owe something to that order.", "A weaker band lies below the main absorption, and the onset at 1 per μm may be either's.", "The remaining notes are on the crystal's structure and ground state.", "Started from a learned potential's guess instead, DFT relaxes the crystal into another form, with space group R-3 and 36.36 Å³ per atom, which is 13 meV per atom lower, and which the energy above the hull doesn't count.", "The ground state's moments on plutonium are the spins alone, without the orbital moments that spin–orbit coupling brings. The real moments on plutonium, and their order, may be quite different, or they may vanish.", "The magnetic order is undecided, since the lowest states are too close to rank with confidence.", "A distortion to a lower symmetry strains the crystal by up to 0.4% and shifts atoms by up to 0.04 Å, which is averaged out in the structure that is given."]}, "run_times": {"this_property": ["HSE06 single point with band energies, 2 runs (10 atoms, 3×3×3 k-mesh, bands at 8 k-points, spin-polarised): 8.8 to 9.3 min each on 16 vCPUs (Intel Xeon).", "PBEsol+U single point, 2 runs (10 atoms, 12 k-points, spin-polarised): 6 to 35 s each on 4 vCPUs (AMD EPYC).", "PBEsol+U search for the lowest filling of the orbitals (10 atoms, 12 k-points, spin-polarised, light settings): 50 s on 4 vCPUs (AMD EPYC).", "r²SCAN+rVV10 single point with independent-particle optics, 2 runs (10 atoms, 5×5×5 k-mesh, spin-polarised): 3.6 min (1 k-point for the optics, 29 empty bands) and 11 min (66 empty bands, k·p interpolation between the k-points) on 16 vCPUs (Intel Xeon).", "Together these used 8.7 vCPU-hours."]}}